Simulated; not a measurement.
{"formula": "La5Ga4", "space_group": "C2/m", "property": "plasma frequency and Fermi velocity", "method": {"name": "r²SCAN", "program": "The DFT code and BoltzTraP2 26.3.1", "known_error": "In our tests on 28 metals, its plasma frequencies missed the measured ones by 13% in the median and were mostly too high, most of all in the magnets Fe and FeSn, at 1.7 and 2.6 times the measured."}, "notes": ["BoltzTraP2 interpolated the bands from 1876 irreducible k-points. The sums over the Fermi surface are at 300 K, without spin–orbit coupling. The plasma frequency is Drude's, unscreened. All electrons are taken to have one mean free path λ, which isn't calculated. Correlations that make electrons heavier are left out."], "structure": {"cell": {"a": 11.287, "b": 4.745, "c": 10.74, "beta": 116.43}, "sites": [["La", "2a", 0, 0, 0], ["La", "4i", 0.1117, 0, 0.4089], ["La", "4i", 0.242, 0, 0.8305], ["Ga", "4i", 0.3923, 0, 0.3802], ["Ga", "4i", 0.459, 0, 0.1765]], "relaxed_in": "r²SCAN", "starting_structure": "a calculated one from the Alexandria database"}, "values": {"plasma_frequency_eV": 1.99, "rms_fermi_velocity_1e5_m_per_s": 2.38, "resistivity_times_mean_free_path_1e-16_ohm_m2": 32.6, "lowest_plasma_frequency_eV": 1.58, "highest_plasma_frequency_eV": 2.18, "resistivity_times_mean_free_path_along_best_axis_1e-16_ohm_m2": 28.0, "resistivity_times_mean_free_path_along_worst_axis_1e-16_ohm_m2": 46.6}, "ground_state": {"method": "r²SCAN", "program": "dft", "energy_above_hull_meV_per_atom": 28, "magnetic_order": "none"}, "notes_on_the_results": {"notes": ["The plasma frequency is 2.18 eV at 8° from the normal to the ab plane, 2.15 at 8° from a and 1.58 along b, with a root mean square of 1.99. On their own k-mesh, these sums have 0.76 states per eV and atom at the Fermi level.", "The resistivity times λ is 28.0 × 10⁻¹⁶ Ω m² at 3° from [101], 28.7 along [10−1] and 46.6 along b, with a harmonic mean of 32.6."]}, "run_times": {"this_property": ["r²SCAN single point with band energies, 7 runs (9 atoms, 200 k-points): from 16 s (bands at 320 k-points) to 65 s (bands at 1,876 k-points) on 16 vCPUs (AMD EPYC), summing to 3.4 min.", "BoltzTraP2, band interpolation and Boltzmann transport, 4 runs (9 atoms, 7 bands): from 3 s (86 irreducible k-points) to 14 s (1,876 irreducible k-points) on 4 vCPUs (Intel Xeon), summing to 26 s.", "Together these used 57 vCPU-minutes."]}}